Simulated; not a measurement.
{"step": "Ti(CH3)Cl3* → Ti(CH2)Cl3* + H*", "covered_by": "Cl*, 12 in the cell, or 8.8 a nm²", "face": "γ-TiAl(110)", "about": "Part of a network of reactions for the thermal atomic layer deposition of TiAl on itself. The slab was cut from the crystal at rev-vdW-DF2's lattice (a = 2.808, c = 4.064 Å), and is 8.4 Å thick, with its lowest 57% of atoms held and Al outermost. Its indices are those of the usual four-atom cell, whose a is √2 times that one. In rev-vdW-DF2 it had the lowest surface energy, by only 1 to 3%, of 8 endings of 5 low-index faces that aren't polar, each in its smallest cell, at chemical potentials midway between those of the film's equilibria with its two neighbouring solids. In rev-vdW-DF2's tests of this slab with Cl, CO and an adatom, a finer k-mesh than the energies' moved an energy of adsorption by up to 0.02 eV (1.3%), a wider cell (where the site was the same) by 0.02 eV (1.4%), and more held layers by 0.09 eV (6.0%), where the percentages are of those energies' mean size. The film is taken to be this form of the crystal, though it may grow in another, or be amorphous. The clean slab has no moment in rev-vdW-DF2, but r²SCAN+rVV10 has a magnetic state that is 5 meV an atom lower, which isn't used.", "method": "Plane-wave PAW DFT in our DFT code. rev-vdW-DF2 made the structures and vibrations, from starts that learned potentials proposed, and r²SCAN+rVV10, optB88-vdW and RPBE are single points on those structures. optB88-vdW is close kin to rev-vdW-DF2, so their agreement shows little. RPBE has no dispersion, so it binds large fragments too weakly, to the slab and to each other. A star marks what is adsorbed. Energies are electronic, with no zero-point energy unless they say so. PET-MAD ran with D3 dispersion. The slab is Al48Ti36, with its lowest 48 atoms held, in a cell of 1.37 nm² by 27.5 Å, with a dipole correction. Its k-mesh is 2×2 shifted for structures and 3×3 for energies, which are extrapolated from a Gaussian smearing of 0.2 eV. Each energy had a search for lower electronic states. rev-vdW-DF2's also tested for a magnet, and the other methods have spin only where it found one. In a bond or a structure the slab's atoms are marked (s) and the layer's (l), and z is from the slab's highest atom under the layer alone. Atoms count as bonded within 1.22 times the sum of their covalent radii plus 0.1 Å, and hollows of different stacking aren't told apart. Wavenumbers are with the slab held still, so by the reduced mass the stretch of a bond to one of its atoms is too low, by up to about half where that atom is much the lighter. The layer is held still too, so the stretch of a heavy atom's bond to one of its light atoms can be several times too low. The layer's copies are spectators, and whatever the equation names is added to them. Every structure has that same count, which stay whole on the slab but are arranged anew, and its energy is taken against the layer alone, as its own search arranged it, which needn't be the lowest way. What is added can squeeze the spectators into the rest of a small cell, which can cost more than on a wide face at this coverage. Only a metal atom that is added, bare or in a complex, may bond to spectators, and not if one of its ligands is their like. Any other bond to one counts as another species, and so as another step. Whether such a layer would form, or last at a process's temperature, isn't tested here. Each reactant and product is at its lowest found, in a cell of its own with the whole layer. But Ti(CH3)Cl3* was sought by landing the free molecule, so a lower form may lie behind a barrier. A path may pass through such a form, and the values still count from the given one.", "the_layer_alone_in_rev-vdW-DF2": {"copies_by_their_bonds": {"Cl to 2 Al": 4, "Cl to 1 Al": 4, "Cl to 1 Al and 2 Ti": 2, "Cl to 2 Al and 2 Ti": 2}, "it_rebuilds_the_face": "It moves atoms of the slab by up to about 1.4 Å."}, "search": "The learned potential PET-MAD began 18 scans and 40 guesses with the bonds half made, tried tops in 112 further arrangements of the spectators, and refined the lowest. DFT tried 1 of its lowest paths, and a lower one may exist. Moves between sites, of the spectators too, are taken to be faster than the step.", "known_errors": ["Against 15 barriers of small molecules on Ru, Rh, Ir and NiAl, derived from measurements (three are those of functionals that match molecular beams, one of them RPBE), the mean absolute error was 0.41 eV (46% of the mean size) in rev-vdW-DF2, 0.50 (55%) in r²SCAN+rVV10, 0.35 (39%) in optB88-vdW and 0.16 (18%) in RPBE. On average rev-vdW-DF2 put the 7 from the gas 0.56 eV (77%) too low, the 5 splittings on the surface 0.29 eV (31%) too low and the 3 recombinations 0.28 eV (22%) too high. In rev-vdW-DF2, 29 differences between them of over 0.2 eV (0.87 on average) were 58% off, and 86% had the right sign. So rev-vdW-DF2 missed our pass mark (0.2 eV and 25%, with differences under 50% off and 85% right in sign). RPBE met it. Trends between faces are barely tested. No measured case had a halogen, a precursor or a large ligand, or was on Mo or a silicide.", "In all 26 whole reactions that were checked against tabulated enthalpies (of metal halides, carbonyls and RuO₄), all four methods put the way from the gaseous precursor to the film too far uphill, by a mean 1.6 to 1.9 eV a molecule (47% to 57% of the mean size). Their spread doesn't show this error, and how it's shared among the steps is unknown.", "That check is of clean faces. Among spectators only two values were checked, water's binding among O on Ru and CO's barrier to burning among O on Rh (with 0.44 of a layer, against the measured 0.5), and the mean absolute error was 0.18 eV (20% of the mean size) in rev-vdW-DF2, 0.33 (37%) in r²SCAN+rVV10, 0.18 (21%) in optB88-vdW and 0.27 (30%) in RPBE. These are too few for a pass.", "A lower arrangement may exist. A fragment that is no step's reactant has seldom had such a start.", "Of 161 random states and tops on covered faces, a search twice as long from another seed found one lower by over 0.1 eV for 29 (18%), by 1.12 eV at most, and only a higher one for 25. It found one for 1 of the 2 that had none.", "In 14 random cases with no spin in the narrower cells, VASP's r²SCAN+rVV10 gave the saddles' heights over their two ends within 0.008 eV of this program's on average (1.0% of their mean size), and 0.04 eV at worst."], "outcome": "The top is a saddle that was converged on DFT's forces, with a negative curvature along its mode. DFT relaxations from its two sides gave the structures before and after it. Those could stop at 0.05 eV/Å, so either may be a shelf and no true minimum.", "top_above_the_reactants_eV": {"covered": {"rev-vdW-DF2": 1.31, "r²SCAN+rVV10": 1.3, "optB88-vdW": 1.39, "RPBE": 2.01, "range": "0.71 eV, 47% of their mean size (0.09 eV without RPBE)"}, "clean": {"rev-vdW-DF2": 1.41, "r²SCAN+rVV10": 1.47, "optB88-vdW": 1.42, "RPBE": 1.46}}, "top_above_the_free_molecule_eV": {"covered": {"rev-vdW-DF2": 0.87, "r²SCAN+rVV10": 0.84, "optB88-vdW": 0.79, "RPBE": 2.43, "range": "1.64 eV, 133% of their mean size (0.08 eV without RPBE)", "signs": "agree"}, "clean": {"rev-vdW-DF2": -0.95, "r²SCAN+rVV10": -1.04, "optB88-vdW": -0.97, "RPBE": 0.33}}, "rise_of_the_top_from_the_clean_face_eV": {"rev-vdW-DF2": 1.82, "r²SCAN+rVV10": 1.88, "optB88-vdW": 1.75, "RPBE": 2.1, "range": "0.35 eV, 19% of their mean size (0.13 eV without RPBE)", "signs": "agree"}, "rates": {"about": "By transition-state theory, at kT/h over the highest in free energy of the top and the two sides, with no tunnelling, diffusion or count of equivalent paths. Where two fragments meet, a constant is per site, and is to be multiplied by both coverages. The adsorbate's atoms vibrate harmonically on a rigid slab, with imaginary modes and those under 50 cm⁻¹ raised to that, which understates the entropy of what is loosely bound. They leave out the layer's own vibrations and the entropy of its arrangements. The products apart have no energy here, so no rise to them is counted.", "°C": [200, 300, 400], "forward": {"rev-vdW-DF2_zero_point_change_to_the_top_eV": -0.2, "rev-vdW-DF2_prefactor_over_the_top_at_300_°C_per_s": "5.0e+11", "log10_rate_constant_per_s": {"rev-vdW-DF2": [-0.2, 1.9, 3.4], "r²SCAN+rVV10": [-0.1, 2.0, 3.5], "optB88-vdW": [-1.0, 1.2, 2.8], "RPBE": [-7.6, -4.2, -1.8], "range": [7.5, 6.2, 5.3], "range_without_RPBE": [0.9, 0.8, 0.7]}}, "from_the_gas": {"about": "Of an ideal gas that is trapped at every collision, and then either leaves or takes this step, on 15 sites a nm². It assumes a free way to where the path begins, which may be a ready hole in the layer, so the real chance may be orders of magnitude lower.", "collisions_per_site_and_s_at_10_Pa": [6200.0, 5600.0, 5200.0], "log10_chance_per_collision_if_the_way_in_is_free": {"rev-vdW-DF2": [-12.5, -11.0, -9.9], "r²SCAN+rVV10": [-12.2, -10.8, -9.7], "optB88-vdW": [-11.6, -10.3, -9.3], "RPBE": [-29.1, -24.7, -21.6], "range": [17.5, 14.4, 12.3], "range_without_RPBE": [0.9, 0.7, 0.6]}}}, "in_rev-vdW-DF2": {"apart": {"Ti(CH3)Cl3*": "no bond to the slab", "H*": "H to 1 Al and 2 Ti"}, "along_the_path": {"before": {"eV_against_the_top_on_the_structures_mesh": -1.25, "parting_C2–H4_Å": 1.1, "bonded": "no bond to the slab"}, "top": {"eV_against_the_top_on_the_structures_mesh": 0.0, "parting_C2–H4_Å": 1.61, "bonded": "C to 1 Al; H to 1 Al"}, "after": {"eV_against_the_top_on_the_structures_mesh": -0.98, "parting_C2–H4_Å": 2.62, "bonded": "C to 1 Al; H to 2 Al and 1 Ti"}}, "at_the_top": {"bonds_to_the_slab_Å": {"C2–Al(s)": [2.15], "H4–Al(s)": [1.86]}, "own_bonds_Å": {"Ti1–C2": 2.01, "C2–H3": 1.11, "C2–H5": 1.12, "Ti1–Cl6": 2.26, "Ti1–Cl7": 2.2, "Ti1–Cl8": 2.2}, "bader_charge_e": -1.04, "bader_charges_e": {"Ti1": 1.84, "C2": -0.98, "H3": 0.07, "H4": -0.42, "H5": 0.09, "Cl6": -0.61, "Cl7": -0.52, "Cl8": -0.52}, "work_function_eV": {"the_layer_alone": 5.2, "with_it": 5.38}, "wavenumbers_cm-1": "1370i 32 45 54 83 87 105 118 122 168 199 281 345 351 438 474 554 617 684 693 1089 1190 2814 2945", "to_the_nearest_spectators_Å": ["H5–Cl(l) 2.35", "H3–Cl(l) 2.73", "H3–Cl(l) 3.23"], "structure_Å": "Ti1 0.00 0.00 2.93; C2 -1.08 0.55 1.33; H3 -2.05 0.12 1.65; H4 -0.42 -0.09 0.00; H5 -0.95 1.61 1.66; Cl6 1.86 -0.85 1.99; Cl7 0.49 1.77 4.14; Cl8 -1.09 -1.43 4.19; Al(s) -1.61 1.19 -0.64; Cl(l) -1.09 3.95 1.59; Cl(l) -4.38 1.44 2.16; Cl(l) -4.45 -1.24 -0.03"}}, "notes": ["Ti(CH3)Cl3* is bound differently on the clean face (Ti to 4 Al and 1 Ti; C to 1 Al; Cl to 1 Al (×3)), so the two faces' values are of unlike states.", "The two faces' tops are bound in unlike ways, so their difference includes a change of path.", "In RPBE the reactant lies above the free molecule at this structure, so barriers and rates from that state mean little there."], "doubts": ["Some of these results are doubtful; see the notes after them."], "notes_on_the_results": {"doubts": ["Ti(CH3)Cl3*, with the layer, moves an atom of the slab by about 1.91 Å, so it doesn't simply lie on the face as that was cut.", "In rev-vdW-DF2 1 of 7 starts of Ti(CH3)Cl3* didn't stay as they were. The lowest of those moved an atom of the surface by 2.2 Å, 0.37 eV above the given state.", "H*, with the layer, moves an atom of the slab by about 1.71 Å, so it doesn't simply lie on the face as that was cut.", "In rev-vdW-DF2 1 of 5 starts of H* didn't stay as they were. The lowest of those moved an atom of the surface by 2.0 Å, 0.25 eV below the given state, which may be short-lived.", "The top, with the layer, moves an atom of the slab by about 1.92 Å, so it doesn't simply lie on the face as that was cut.", "The top is taken against the reactant's rearranged layer too.", "The layer itself may not last. In rev-vdW-DF2 a structure of it in which one of the slab's atoms left its site lay 0.17 eV lower, and was set aside."]}, "run_times": ["a search for a fragment's layers with the learned potential PET-MAD (108 atoms): 5,760 s on 16 vCPUs (AMD EPYC).", "anneals by molecular dynamics, and relaxations with a learned potential, and not DFT (96 atoms): 136 s on one shared H100.", "relaxations with a learned potential, and not DFT (96 atoms): 2 s on one shared H100.", "rev-vdW-DF2 relaxation of a slab in our DFT code, 5 runs (96 atoms): 104 to 241 s each on 16 vCPUs (AMD EPYC, Intel Xeon).", "rev-vdW-DF2 single point on a slab in our DFT code, with a search for lower electronic states, 6 runs (96 to 104 atoms): 36 to 1,048 s each on 16 vCPUs (AMD EPYC, Intel Xeon).", "a search for a fragment's poses with the learned potential PET-MAD (92 atoms): 930 s on 16 vCPUs (AMD EPYC).", "a search for a step's saddles with the learned potential PET-MAD, 2 runs (92 to 104 atoms): 965 to 2,808 s each on 16 vCPUs (AMD EPYC, Intel Xeon).", "a search for a fragment's poses among spectators with the learned potential PET-MAD (104 atoms): 2,261 s on 16 vCPUs (Intel Xeon).", "rev-vdW-DF2 search for a saddle and its ends in our DFT code, with the learned potential PET-MAD choosing the steps (104 atoms): 700 s on 16 vCPUs (Intel Xeon).", "r²SCAN+rVV10 single point on a slab in our DFT code, with a search for lower electronic states, 3 runs (96 to 104 atoms): 206 to 523 s each on 16 vCPUs (AMD EPYC, Intel Xeon).", "optB88-vdW single point on a slab in our DFT code, with a search for lower electronic states, 3 runs (96 to 104 atoms): 48 to 190 s each on 16 vCPUs (AMD EPYC, Intel Xeon).", "RPBE single point on a slab in our DFT code, with a search for lower electronic states, 3 runs (96 to 104 atoms): 53 to 108 s each on 16 vCPUs (AMD EPYC, Intel Xeon).", "rev-vdW-DF2 force constants of an adsorbate by finite differences in our DFT code, 2 runs (104 atoms): 519 to 1,034 s each on 16 vCPUs (Intel Xeon)."]}